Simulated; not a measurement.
{"formula": "Y2MgRh2", "space_group": "C2/c", "property": "electric field gradients and quadrupole couplings", "method": {"name": "r²SCAN", "program": "dft", "known_error": "In our tests on 74 crystals, 83 quadrupole couplings of various elements lay typically 10% from the measured ones, and within 25% four times in five, though small ones can be far off."}, "notes": ["The gradients are for atoms at rest. Vzz is the tensor's principal value of largest size. A coupling is the size of eQVzz/h, for the isotope's tabulated quadrupole moment Q (Stone, IAEA, INDC(NDS)-0833, 2021)."], "caution": "Some of these results are doubtful; see the notes after them.", "structure": {"cell": {"a": 10.31, "b": 5.43, "c": 7.888, "beta": 107.73}, "sites": [["Y", "8f", 0.1473, 0.1492, 0.1494], ["Mg", "4e", 0, 0.6361, 0.25], ["Rh", "8f", 0.1364, 0.3487, 0.5133]], "relaxed_in": "r²SCAN", "starting_structure": "a calculated one from the Alexandria database"}, "values": {"sites": {"Y": {"Vzz_1e21_V_per_m2": 5.3, "asymmetry": 0.77}, "Mg": {"Vzz_1e21_V_per_m2": -2.29, "asymmetry": 0.25, "Vzz_axis": "towards a neighbouring Rh", "isotope": "25Mg", "quadrupole_coupling_size_MHz": 11.0, "highest_NQR_line_MHz": 3.26}, "Rh": {"Vzz_1e21_V_per_m2": -12.6, "asymmetry": 0.26}}}, "ground_state": {"method": "r²SCAN", "program": "dft", "energy_above_hull_meV_per_atom": 33, "magnetic_order": "none"}, "notes_on_the_results": {"notes": ["At Y and Rh, a coarser mesh of k-points may change the gradient by up to a quarter, or by 0.04 × 10²¹ V/m² where it is small.", "The remaining notes are on the crystal's structure and ground state.", "Another structure of this formula, one from Alexandria in space group Immm, lies 32 meV per atom below the crystal."]}, "run_times": {"this_property": ["r²SCAN single point with electric field gradients, 2 runs (10 atoms): 32 s (1,008 k-points) and 65 s (1,920 k-points) on 16 vCPUs (Intel Xeon)."]}}